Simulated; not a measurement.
{"formula": "Hf5VFe4", "space_group": "P4/mmm", "property": "magnetic ground state among collinear orders", "method": {"name": "r²SCAN", "program": "dft", "known_error": "On metals of V to Ni other than oxides and halides in our tests, it told rightly whether a magnet has a net moment or is an antiferromagnet in 82 of 96, made strong magnets' net moments 14% too large on average, and gave moments to 13 of 22 that have no magnetic order. Its competing phases and elements may have used any of our builds. Put on one zero, their energies agreed within 0.13 meV per atom in nine of ten, but about one magnetic run in fifty ended in another state."}, "notes": ["The moments are spins alone, and a site's is that within a sphere whose radius is about 0.4 of its atom's shortest bond.", "A label such as Hf1 counts that element's sites, in the structure's order.", "The values with spin–orbit coupling rest on a further run, with no atom moved and the spins started along c. All the others leave it out.", "Moments that are too large can reverse the polarisation's sign, as they do in iron.", "r²SCAN puts the magnetic metals Cr, Fe and Co too low in energy beside many of their compounds, so one that has been made can seem unstable, most of all where that element is among its competing phases.", "In our tests r²SCAN made most magnetic metals' net moments too large, a few by over half. A weak moment can be several times too large, and even a large one may not be real."], "caution": "Some of these results are doubtful; see the notes after them.", "structure": {"cell": {"a": 3.18, "c": 15.897}, "sites": [["Hf", "1a", 0, 0, 0], ["Hf", "2g", 0, 0, 0.1943], ["Hf", "2g", 0, 0, 0.3885], ["V", "1d", 0.5, 0.5, 0.5], ["Fe", "2h", 0.5, 0.5, 0.0979], ["Fe", "2h", 0.5, 0.5, 0.2938]], "relaxed_in": "r²SCAN", "starting_structure": "a calculated one from the Alexandria database"}, "values": {"magnetic_order": "ferrimagnetic", "kind_of_order_is_decided_in_this_method": true, "net_moment_μB_per_formula_unit": 0.15, "magnetisation_T": 0.011, "site_moments_μB": {"Hf1": 0.25, "Hf3": -0.16, "V": [2.25, -2.36], "Fe1": [-0.92, -0.99], "Fe2": [1.2, 1.09]}, "spin_polarisation_at_fermi_level_percent": -15, "with_spin_orbit": {"sizes_of_spin_moments_μB": {"Hf": {"from": 0.01, "to": 0.24}, "V": {"from": 2.24, "to": 2.36}, "Fe": {"from": 0.88, "to": 1.19}}, "net_spin_moment_μB_per_formula_unit": 0.17}, "without_it_on_the_same_k_points": {"sizes_of_spin_moments_μB": {"Hf": {"from": 0.0, "to": 0.26}, "V": {"from": 2.25, "to": 2.37}, "Fe": {"from": 0.93, "to": 1.2}}, "net_spin_moment_μB_per_formula_unit": 0.14}, "list_of_orders": [{"order": "the ground state's order (spins opposed in none of the Fe1–Fe1 pairs at 3.12 Å, all of the Fe1–Fe2 pairs at 3.12 Å and all of the V–V pairs at 3.18 Å)", "energy_meV_per_magnetic_atom": -61}, {"order": "spins opposed in none of the Fe1–Fe1 pairs at 3.12 Å and all of the V–V pairs at 3.18 Å (0.3 μB on only half of the Fe)", "energy_meV_per_magnetic_atom": -26}, {"order": "spins opposed in none of the Fe1–Fe1 pairs at 3.12 Å, none of the Fe1–Fe2 pairs at 3.12 Å and half of the V–V pairs at 3.18 Å", "energy_meV_per_magnetic_atom": -22}, {"order": "spins opposed in all of the Fe1–Fe1 pairs at 3.12 Å, none of the Fe1–Fe2 pairs at 3.12 Å and half of the V–V pairs at 3.18 Å", "energy_meV_per_magnetic_atom": -17.9}, {"order": "spins opposed in none of the Fe1–Fe1 pairs at 3.12 Å, all of the Fe1–Fe2 pairs at 3.12 Å and none of the V–V pairs at 3.18 Å", "energy_meV_per_magnetic_atom": 0}]}, "ground_state": {"method": "r²SCAN", "program": "dft", "energy_above_hull_meV_per_atom": 51}, "notes_on_the_results": {"notes": ["By their coarse meshes of k-points, the list's energies can be several meV off.", "The polarisation is averaged over about 0.1 eV, and is negative since it favours the minority spin.", "Spins are opposed in all of the Fe1–Fe2 pairs at 3.11 Å and in none of the Fe1–Fe1 pairs at 3.18 Å.", "This is the lowest state found from 36 collinear starts. The list's distances and energies, per V or Fe atom, are from rougher runs with fewer k-points, on the structure relaxed from parallel spins. With the two compared states relaxed and with the full k-points, this state lies 60 meV per V or Fe atom below the state that parallel spins led to. Some spins of a parallel start turned over by themselves, so there is no relaxed parallel state to compare with. The list leaves out further states, from −11.0 up."]}}